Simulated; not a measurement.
{"formula": "SrCa2ZnF8", "space_group": "P2/m", "property": "electronic permittivity and Born charges", "method": {"name": "HSE06 perturbation theory, with the ions held, on the structure from r²SCAN", "program": "dft", "known_error": "In our tests of HSE06 on 19 crystals without moments, the electronic permittivity was typically 2% from the measured one, and at worst 35% too low."}, "notes": ["The indices and the reflectance, at normal incidence, hold well below the gap and above the vibrations, and the polarisability is by Clausius and Mossotti's relation. A single permittivity is a mean over directions, and the single index and the reflectance follow from the mean electronic permittivity. The principal indices are listed lowest first, and the birefringence is their spread.", "Tensors have x along a and y in the plane of a and b, and a Born tensor is that of the atom at its site's listed position, with a row for each direction of the field. An element's sites are numbered in the structure's order.", "The structure's stability wasn't tested in HSE06.", "The remaining notes are on the crystal's structure and ground state.", "The gap of a halide in r²SCAN is typically 25 to 35% too narrow, by our tests."], "structure": {"cell": {"a": 3.96, "b": 7.546, "c": 5.394, "beta": 94.49}, "sites": [["Sr", "1a", 0, 0, 0], ["Ca", "2l", 0.5, 0.2639, 0.5], ["Zn", "1b", 0, 0.5, 0], ["F", "2m", 0.4885, 0, 0.7345], ["F", "2n", 0.4381, 0.5, 0.2313], ["F", "4o", 0.0345, 0.2755, 0.753]], "relaxed_in": "r²SCAN", "starting_structure": "a calculated one from the Alexandria database"}, "values": {"electronic_permittivity": 2.19, "refractive_index": 1.48, "principal_refractive_indices": [1.472, 1.484, 1.485], "birefringence": 0.013, "reflectance_below_the_gap": 0.038, "electronic_polarisability_Å3_per_formula_unit": 10.9, "electronic_permittivity_tensor": [[2.18, 0, 0.02], [0, 2.2, 0], [0.02, 0, 2.19]], "born_charges_e": [{"site": "Sr", "mean": 2.41, "tensor": [[2.45, 0, 0], [0, 2.5, 0], [0.02, 0, 2.29]]}, {"site": "Ca", "mean": 2.36, "tensor": [[2.3, 0, 0.01], [0, 2.36, 0], [-0.03, 0, 2.4]]}, {"site": "Zn", "mean": 2.33, "tensor": [[2.26, 0, 0.12], [0, 2.36, 0], [0.17, 0, 2.37]]}, {"site": "F1", "mean": -1.2, "tensor": [[-1.22, 0, -0.02], [0, -1.2, 0], [-0.02, 0, -1.17]]}, {"site": "F2", "mean": -1.16, "tensor": [[-1.16, 0, -0.18], [0, -1.13, 0], [-0.14, 0, -1.2]]}, {"site": "F3", "mean": -1.18, "tensor": [[-1.14, 0.02, 0.07], [0, -1.23, -0.05], [0.04, -0.06, -1.18]]}]}, "ground_state": {"method": "r²SCAN", "program": "dft", "energy_above_hull_meV_per_atom": 68, "magnetic_order": "none"}, "run_times": {"this_property": ["HSE06 single point (12 atoms, 16 k-points): 8 s on 16 vCPUs (Intel Xeon).", "HSE06 DFPT permittivity and Born charges with their ground state (12 atoms, 16 k-points, further k-points of its own for the field's response): 18 s on 16 vCPUs (AMD EPYC).", "Together these used 6.9 vCPU-minutes."]}}